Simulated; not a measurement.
{"formula": "RbHg2InF8", "space_group": "P-1", "property": "spin–orbit splittings at the band edges", "method": {"name": "r²SCAN with spin–orbit coupling", "program": "dft", "known_error": "In our tests on 11 semiconductors with no atom heavier than tellurium, r²SCAN's split-off energies were typically 5% under the measured ones (in Carrier and Wei, arXiv:cond-mat/0403409), while its gaps are usually too narrow, and its spin splittings have had only one test against measurement (Sakano et al., arXiv:1205.3005)."}, "notes": ["The bands, and so the gap, were made self-consistent with spin–orbit coupling, with no atom moved.", "The crystal has an inversion, which with time reversal keeps every level twofold, so no band's spins are split.", "Coordinates of k are in the reciprocal axes of the conventional cell.", "The remaining notes are on the crystal's structure and ground state.", "The gap of a halide in r²SCAN is typically 25 to 35% too narrow, by our tests."], "values": {"r²SCAN_gap_without_the_coupling_eV": 2.65, "r²SCAN_gap_with_the_coupling_eV": 2.56, "valence_top_at": "zone-boundary point k = (0.5, 0, 0.5)", "conduction_bottom_at": "Γ", "valence_spin_splitting_meV": 0, "valence_spin_splitting_coefficient_α_eV_Å": 0, "conduction_spin_splitting_meV": 0, "conduction_spin_splitting_coefficient_α_eV_Å": 0}, "structure": {"cell": {"a": 4.693, "b": 5.609, "c": 7.847, "alpha": 80.11, "beta": 85.06, "gamma": 88.77}, "sites": [["Rb", "1a", 0, 0, 0], ["Hg", "2i", 0.4456, 0.4652, 0.2444], ["In", "1b", 0, 0, 0.5], ["F", "2i", 0.0852, 0.7378, 0.716], ["F", "2i", 0.153, 0.7911, 0.3229], ["F", "2i", 0.3723, 0.2222, 0.4809], ["F", "2i", 0.4757, 0.2738, 0.9784]], "relaxed_in": "r²SCAN", "starting_structure": "a calculated one from the Alexandria database"}, "ground_state": {"method": "r²SCAN", "program": "dft", "energy_above_hull_meV_per_atom": 64, "magnetic_order": "none"}, "notes_on_the_results": {"notes": ["Without the coupling, neither edge is a threefold level that lies clear of the other bands, so no split-off energy is given."]}, "run_times": {"this_property": ["r²SCAN+SOC single point with band energies (12 atoms, 60 k-points, with a search for the band edges over many further k-points): 27 s on 16 vCPUs (Intel Xeon)."]}}